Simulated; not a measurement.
{"formula": "SbSe2", "space_group": "R-3m", "property": "Bader charges", "method": {"name": "r²SCAN+rVV10, with Bader's analysis of the density", "program": "our DFT code", "known_error": "In our tests on over 100 crystals, our DFT code's and VASP's mean charges of an element differed by 0.01 e in the median, and by about 0.3 e at most, in perchlorates, where our DFT code's match a calculation with all the electrons."}, "notes": ["A Bader charge is not an oxidation state: in a salt it's usually smaller, and in an alloy it also counts how the atoms share the space.", "Our own script averages the atoms' charges, and gives any maximum of the density on a bond between two like atoms of a non-metal or metalloid to those atoms.", "Electrons between the atoms, as in an electride, count as an atom's unless the density has a maximum there.", "The values leave out spin–orbit coupling."], "structure": {"cell": {"a": 3.844, "c": 37.536}, "sites": [["Sb", "3a", 0, 0, 0], ["Sb", "3b", 0, 0, 0.5], ["Se", "6c", 0, 0, 0.1222], ["Se", "6c", 0, 0, 0.2891]], "relaxed_in": "r²SCAN+rVV10", "starting_structure": "a calculated one from the Alexandria database"}, "values": {"mean_charges_e": {"Sb": 1.09, "Se": -0.55}, "mean_basin_volumes_Å3": {"Sb": 19.7, "Se": 30.2}}, "ground_state": {"method": "r²SCAN+rVV10", "program": "our DFT code", "energy_above_hull_meV_per_atom": 62, "magnetic_order": "none"}, "notes_on_the_results": {"notes": ["The remaining notes are on the crystal's structure and ground state.", "The crystal lies 62 meV per atom above another structure of this formula, one built by analogy with a form of BiSe₂, in space group C2/m."]}, "run_times": {"this_property": ["Our DFT code, r²SCAN+rVV10 single point with Bader charges (6 atoms, 675 k-points): 19 s on 4 vCPUs (AMD EPYC)."]}}